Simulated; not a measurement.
{"formula": "CoSb3", "space_group": "Im-3", "property": "the optical frequencies, with the atoms that move in each", "method": {"name": "lattice dynamics at Γ, starting from the crystal as relaxed in revPBE+D3", "program": "our DFT code", "run_in": "revPBE+D3", "as_run": ["Our DFT code calculated the vibrations at Γ by perturbation theory in revPBE+D3, for the relaxed crystal."], "in_general": "The harmonic frequencies at the zone centre of the primitive cell are calculated in the ground state's own method and magnetic order, for a metal or an insulator. They leave out the longitudinal shift, anharmonicity and the rest of the zone, so they can't show that a crystal is stable. Against 15 or more crystals' measurements, r²SCAN's and HSE06's highest frequency was typically 2 or 3% off, more if soft. Our DFT code gives the force constants, or VASP the forces on displaced atoms, from which our own scripts take them. The scripts impose the crystal's symmetry and the acoustic sum rule, and find the modes."}, "notes": ["Our DFT code calculated the vibrations at Γ by perturbation theory in revPBE+D3, for the relaxed crystal."], "structure": {"cell": {"a": 8.951}, "sites": [["Co", "8c", 0.25, 0.25, 0.25], ["Sb", "24g", 0, 0.1589, 0.3338]], "relaxed_in": "revPBE+D3", "starting_structure": "a measured one from the Crystallography Open Database"}, "values": {"lowest_optical_vibration_at_Γ_in_cm⁻¹": 79, "highest_vibration_at_Γ_without_the_longitudinal_shift_in_cm⁻¹": 288}, "notes_on_the_results": {"notes": ["Optical vibrations at Γ in cm⁻¹, each with the element that has the largest share of its kinetic energy: 79 (×3, 98% Sb), 81 (×3, 100% Sb), 111 (77% Sb), 112 (×3, 100% Sb), 123 (×3, 88% Sb), 132 (×2, 79% Sb), 141 (×2, 100% Sb), 150 (×3, 96% Sb), 160 (100% Sb), 162 (×3, 100% Sb), 183 (×3, 90% Sb), 189 (100% Sb), 192 (×3, 100% Sb), 197 (×2, 100% Sb), 258 (×3, 86% Co), 265 (77% Co), 269 (×3, 89% Co), 282 (×2, 79% Co), 288 (×3, 83% Co). In a polar crystal these are the transverse frequencies.", "Each element's frequency in cm⁻¹, if one of its atoms moved in every primitive cell, all in step, with the other atoms held, as a root mean square over sites and directions: Co 255 and Sb 151. The root mean square of all the frequencies at Γ, with the three acoustic ones as zero, is 183 cm⁻¹."]}, "run_times": {"this_calculation": ["Our DFT code, revPBE+D3 DFPT Γ-point phonons with their ground state (16 atoms, 5×5×5 k-mesh): 3.1 min on 16 vCPUs (AMD EPYC)."]}}